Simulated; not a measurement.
{"formula": "YCuAl2", "space_group": "Cmcm", "property": "electric field gradients and quadrupole couplings", "method": {"name": "r²SCAN", "program": "dft", "known_error": "In our tests on 74 crystals, 83 quadrupole couplings of various elements lay typically 10% from the measured ones, and within 25% four times in five, though small ones can be far off."}, "notes": ["The gradients are for atoms at rest. Vzz is the tensor's principal value of largest size. A coupling is the size of eQVzz/h, for the isotope's tabulated quadrupole moment Q (Stone, IAEA, INDC(NDS)-0833, 2021). A site's number counts its element's sites in the structure's order."], "caution": "Some of these results are doubtful; see the notes after them.", "structure": {"cell": {"a": 4.035, "b": 17.857, "c": 4.197}, "sites": [["Y", "4c", 0, 0.1086, 0.25], ["Cu", "4c", 0, 0.3277, 0.25], ["Al", "4c", 0, 0.461, 0.25], ["Al", "4c", 0, 0.7493, 0.25]], "relaxed_in": "r²SCAN", "starting_structure": "a calculated one from the Alexandria database"}, "values": {"sites": {"Y": {"Vzz_1e21_V_per_m2": 3.64, "asymmetry": 0.33}, "Cu": {"Vzz_1e21_V_per_m2": 1.23, "asymmetry": 0.6, "Vzz_axis": "along b (towards a neighbouring Al)", "isotope": "63Cu", "quadrupole_coupling_size_MHz": 6.54, "highest_NQR_line_MHz": 3.46}, "Al1": {"Vzz_1e21_V_per_m2": 2.49, "asymmetry": 0.05, "isotope": "27Al", "quadrupole_coupling_size_MHz": 8.84, "highest_NQR_line_MHz": 2.65}, "Al2": {"Vzz_1e21_V_per_m2": -0.91, "asymmetry": 0.58, "isotope": "27Al", "quadrupole_coupling_size_MHz": 3.22, "highest_NQR_line_MHz": 0.913}}}, "ground_state": {"method": "r²SCAN", "program": "dft", "energy_above_hull_meV_per_atom": 27, "magnetic_order": "none"}, "notes_on_the_results": {"notes": ["By Löwdin's projections, Cu's d orbitals hold 9.69 electrons, and dxy + dx²−y² − (dxz + dyz)/2 − dz² is +0.01, with z along the axis of Vzz. These counts move charge from anions to cations, so they compare only between sites with like neighbours, and to about 0.03 electron. A positive imbalance makes Vzz more positive, but uneven p orbitals, which aren't counted, often outweigh it.", "At Y, Al1 and Al2, a coarser mesh of k-points may change the gradient by up to a quarter, or by 0.04 × 10²¹ V/m² where it is small.", "The remaining notes are on the crystal's structure and ground state.", "Another structure of this formula, one from Alexandria in space group R-3m, lies 8 meV per atom below the crystal."]}, "run_times": {"this_property": ["r²SCAN single point with electric field gradients, 2 runs (8 atoms): 9 s (1,296 k-points) and 12 s (2,700 k-points) on 16 vCPUs (AMD EPYC).", "r²SCAN single point (8 atoms, 576 k-points): 19 s on 4 vCPUs (AMD EPYC).", "Together these used 6.9 vCPU-minutes."]}}